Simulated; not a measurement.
{"material": "Re(0001) on YTaO₄(−111) (M′-fergusonite structure)", "family": "metal films on oxides and halides", "design": {"metal": "Re(0001)", "substrate": "YTaO4(-111)"}, "interface": "Re(0001) on YTaO₄(−111) (M′-fergusonite structure)", "metal_structure": "hcp", "model": "A clean film on a clean face, at 0 K. It is strained to a common cell with at least six of its atoms to a layer, and never to a smaller one or a multiple of that, even where the two lattices match, so it usually meets the face at many different sites. The work of adhesion is the work to part them, or twice the metal's surface energy if that is less. The contact angle follows from it by the Young–Dupré equation.", "method": "r²SCAN+rVV10 with PAW at 450 eV, in the DFT code. The learned potential PET-MAD searched for the face's reconstruction and the film's placing, and DFT relaxed the lowest that it found, with the ceramic's lower half held and the film's outer layers rigid. There is no dipole correction. Each material's crystal and surface energy, and an insulator's band edges, were calculated once beforehand, and aren't among this design's timed runs.", "check_against_measurements": {"summary": "The work of adhesion was compared with published wetting, mostly read at second hand (Harding 1970, Ogino 1973, Li 1992, Gladkikh 2015, and others). Nearly all is of liquid drops, whose works were divided by 0.78, the median ratio of the liquids' measured tensions to the calculated surface energies. On 46 pairs, changes were 0.73 J/m² off, against 0.84 for predicting none, but changes of substrate alone were no better than predicting none, and Fe, Co and Ni on silica came out about 1 J/m² too low. So the least change is supported only for a change of metal. A single contact angle, fitted to all pairs, does better, at 0.60. Pairs that reacted in the laboratory were left out, though some are allowed here, such as Ti on MgO. The angle was not scored, and the height and the barrier are unchecked. Three pairs that were found later, on Y₂O₃ and BaTiO₃, were missed by 0.4 to 0.6 J/m², and leave those figures nearly as they are. Only 16 of the listed crystals were compared, so the rest are unchecked, as are films of Sb, Bi and compounds.", "properties": {"work of adhesion": {"bar": "missed, with an error in a change of 0.73 J/m² where at most 0.45 was allowed, and 73% of signs right where 80% were needed", "least_change_taken_as_resolved": "0.8 J/m²"}}, "failed": {"a work of adhesion's change between two substrates": "an error in a change of 0.68 J/m², against a bar of 0.45 and 0.60 for predicting no change"}}, "warnings": ["There is no Hubbard U, and no spin unless the metal is a magnet, so electrons that pass to the oxide's cations are poorly described."], "work_of_adhesion_J_per_m2": 1.6, "work_to_part_J_per_m2": 1.6, "work_to_part_before_sides_relax_J_per_m2": 2.49, "work_to_part_by_PET_MAD_J_per_m2": 1.27, "given_back_as_sides_relax_J_per_m2": {"film": 0.21, "ceramic": 0.69}, "contact_angle_degrees": 120, "metal_surface_energy_J_per_m2": 3.21, "ceramic_surface_energy_mean_of_both_faces_J_per_m2": 1.17, "first_layer_above_highest_ceramic_atom_angstrom": 1.69, "first_layer_to_nearest_ceramic_atom": {"Re–O": {"least_angstrom": 2.11, "mean_angstrom": 2.35, "film_atoms": 7, "film_atoms_near_the_least": 5, "near_means_within_angstrom": 0.35}, "Re–Ta": {"least_angstrom": 2.67, "mean_angstrom": 3.46, "film_atoms": 7, "film_atoms_near_the_least": 1, "near_means_within_angstrom": 0.35}, "Re–Y": {"least_angstrom": 3.06, "mean_angstrom": 3.53, "film_atoms": 7, "film_atoms_near_the_least": 2, "near_means_within_angstrom": 0.35}}, "in_the_top_angstrom_of_a_cell_of_the_bare_face": "4 O", "area_angstrom2": 46.2, "film_principal_strains": [0.0588, -0.0499], "angle_as_laid_between_film_shortest_in_plane_bond_and_face_shortest_repeat_degrees": 21.2, "k_mesh": [4, 4, 1], "electron_barrier_with_HSE06_edges_eV": 1.7, "ceramic_HSE06_gap_on_its_mesh_eV": 5.75, "barrier_range_over_the_middle_atoms_eV": 0.4, "barrier_definition": "The bulk's HSE06 conduction edge, lined up on the electrostatic potential at the slab's middle atoms, less the slab's r²SCAN+rVV10 Fermi level. The range is the span of those atoms' line-ups. That span is between single sites of a thin, relaxed slab, and isn't the mean's error. In 173 test designs the innermost atoms alone moved the mean by at most about 0.25 eV.", "bulk_HSE06_and_r2SCAN_edges_seconds_on_16_CPUs": 59, "crystals": ["YTaO₄ is indexed in P2/c, with a = 5.103 Å, b = 5.430 Å, c = 5.291 Å, β = 96.4°, as DFT relaxed it. It started from the Crystallography Open Database's entry 1535553, which PET-MAD relaxed first."], "structure_relaxed_by_PET_MAD": {"cell_angstrom": [[6.927, 0.0, 0.0], [3.322, 6.67, 0.0], [0.0, 0.0, 27.972]], "elements": ["O", "O", "O", "O", "Ta", "Y", "Y", "Ta", "O", "O", "O", "O", "O", "O", "O", "O", "Ta", "Y", "Y", "Ta", "O", "O", "O", "O", "O", "O", "O", "O", "Ta", "Y", "Y", "Ta", "O", "O", "O", "O", "Re", "Re", "Re", "Re", "Re", "Re", "Re", "Re", "Re", "Re", "Re", "Re", "Re", "Re", "Re", "Re", "Re", "Re", "Re", "Re", "Re", "Re", "Re", "Re", "Re", "Re", "Re", "Re"], "positions_angstrom": [[5.484, 6.025, 5.5], [9.308, 6.428, 5.918], [4.481, 2.156, 5.817], [7.283, 2.596, 6.27], [4.143, 5.379, 6.612], [2.456, 1.751, 6.638], [7.542, 4.918, 6.705], [5.84, 1.455, 6.784], [2.725, 4.014, 6.606], [5.454, 4.443, 7.593], [0.782, 0.296, 7.666], [4.092, 0.344, 7.735], [5.765, 1.886, 8.756], [2.425, 2.093, 8.892], [7.867, 4.472, 8.924], [3.652, 4.917, 9.601], [4.082, 0.858, 9.661], [5.743, 4.022, 9.783], [0.618, 0.554, 9.878], [2.291, 3.73, 9.975], [6.055, 6.323, 10.12], [5.441, 0.136, 10.754], [3.953, 2.495, 10.768], [7.426, 2.659, 10.883], [2.178, 4.2, 11.875], [5.605, 4.248, 12.204], [1.002, 0.103, 12.192], [3.68, 0.639, 13.291], [7.347, 3.156, 12.761], [9.14, 6.337, 12.95], [3.916, 2.865, 13.025], [5.625, 5.99, 13.332], [6.076, 1.886, 13.421], [1.833, 2.515, 13.79], [7.399, 4.863, 13.72], [3.721, 5.017, 14.182], [6.147, 1.753, 15.725], [8.693, 2.584, 15.868], [9.165, 5.488, 15.986], [11.147, 3.726, 15.928], [11.555, 6.414, 15.738], [13.664, 4.584, 15.776], [10.682, 0.723, 15.818], [10.014, 6.87, 17.987], [9.147, 1.087, 17.977], [9.576, 3.906, 18.034], [11.61, 2.014, 17.975], [12.049, 4.937, 18.002], [7.113, 2.999, 17.92], [14.479, 5.857, 17.981], [6.198, 1.716, 20.247], [8.652, 2.668, 20.247], [9.086, 5.527, 20.247], [11.106, 3.621, 20.247], [11.54, 6.48, 20.247], [13.56, 4.574, 20.247], [10.672, 0.763, 20.247], [10.049, 6.797, 22.472], [9.181, 1.08, 22.472], [9.615, 3.939, 22.472], [11.635, 2.033, 22.472], [12.069, 4.892, 22.472], [7.161, 2.986, 22.472], [14.522, 5.844, 22.472]]}, "structure_relaxed_by_DFT": {"cell_angstrom": [[6.927, 0.0, 0.0], [3.322, 6.67, 0.0], [0.0, 0.0, 27.972]], "elements": ["O", "O", "O", "O", "Ta", "Y", "Y", "Ta", "O", "O", "O", "O", "O", "O", "O", "O", "Ta", "Y", "Y", "Ta", "O", "O", "O", "O", "O", "O", "O", "O", "Ta", "Y", "Y", "Ta", "O", "O", "O", "O", "Re", "Re", "Re", "Re", "Re", "Re", "Re", "Re", "Re", "Re", "Re", "Re", "Re", "Re", "Re", "Re", "Re", "Re", "Re", "Re", "Re", "Re", "Re", "Re", "Re", "Re", "Re", "Re"], "positions_angstrom": [[5.484, 6.025, 5.5], [9.308, 6.428, 5.918], [4.481, 2.156, 5.817], [7.283, 2.596, 6.27], [4.143, 5.379, 6.612], [2.456, 1.751, 6.638], [7.542, 4.918, 6.705], [5.84, 1.455, 6.784], [2.725, 4.014, 6.606], [5.454, 4.443, 7.593], [0.782, 0.296, 7.666], [4.092, 0.344, 7.735], [5.765, 1.886, 8.756], [2.425, 2.093, 8.892], [7.867, 4.472, 8.924], [3.652, 4.917, 9.601], [4.082, 0.858, 9.661], [5.743, 4.022, 9.783], [0.618, 0.554, 9.878], [2.284, 3.726, 9.995], [6.053, 6.318, 10.098], [5.446, 0.124, 10.717], [3.954, 2.502, 10.749], [7.446, 2.663, 10.875], [2.182, 4.22, 11.872], [5.605, 4.252, 12.166], [0.961, 0.088, 12.134], [3.69, 0.623, 13.024], [7.348, 3.16, 12.78], [9.134, 6.328, 12.943], [3.934, 2.866, 13.01], [5.638, 6.025, 13.242], [6.065, 1.879, 13.408], [1.853, 2.506, 13.762], [7.379, 4.872, 13.721], [3.752, 4.997, 14.165], [6.132, 1.754, 15.741], [8.67, 2.588, 15.868], [9.135, 5.506, 16.02], [11.089, 3.696, 15.943], [11.537, 6.395, 15.675], [13.657, 4.592, 15.804], [10.661, 0.717, 15.899], [9.997, 6.896, 17.947], [9.105, 1.111, 17.943], [9.538, 3.936, 18.044], [11.578, 2.073, 17.985], [12.014, 4.962, 17.933], [7.08, 3.029, 17.918], [14.451, 5.871, 18.003], [6.225, 1.681, 20.233], [8.679, 2.634, 20.233], [9.113, 5.492, 20.233], [11.133, 3.586, 20.233], [11.567, 6.445, 20.233], [13.587, 4.539, 20.233], [10.699, 0.728, 20.233], [10.076, 6.763, 22.458], [9.208, 1.046, 22.458], [9.642, 3.904, 22.458], [11.661, 1.999, 22.458], [12.096, 4.857, 22.458], [7.188, 2.951, 22.458], [14.549, 5.81, 22.458]]}, "run_times": ["search of a film's placings with PET-MAD (64 atoms): 98 s on 16 vCPUs (AMD EPYC).", "r²SCAN+rVV10 relaxation of a slab, 5 runs (28 to 64 atoms): 27 to 164 s each on 16 vCPUs (AMD EPYC, Intel Xeon).", "r²SCAN+rVV10 levels of a slab (64 atoms): 35 s on 16 vCPUs (AMD EPYC)."]}